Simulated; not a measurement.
{"formula": "SnTe", "space_group": "Pm-3m", "property": "phonon-limited electrical resistivity", "method": {"name": "An attempt at harmonic phonons and their coupling to the electrons by linear response in r²SCAN, without spin–orbit coupling", "program": "dft", "known_error": "In our tests, several metals that have been made had an imaginary phonon in PBEsol, and of the 48 that didn't, three had one in r²SCAN."}, "notes": ["The second relaxation and the linear response have no dispersion forces.", "The remaining notes are on the crystal's structure and ground state.", "A real form can lie above another if it is made at high pressure or temperature. DFT can also misrank two forms, as r²SCAN puts rutile above anatase, and hcp Co above bcc."], "structure": {"cell": {"a": 3.855}, "sites": [["Sn", "1a", 0, 0, 0], ["Te", "1b", 0.5, 0.5, 0.5]], "relaxed_in": "r²SCAN+rVV10", "starting_structure": "a calculated one from the Materials Project"}, "values": {"resistivity_300K_microohm_cm": null}, "ground_state": {"method": "r²SCAN+rVV10", "program": "dft", "energy_above_hull_meV_per_atom": 286, "magnetic_order": "none"}, "notes_on_the_results": {"notes": ["No value is given. In r²SCAN it has an imaginary harmonic phonon, of 8.8i meV at q = (0.33, 0.33, 0) in the reciprocal axes of the cell that is given. The crystal may distort, or be held by its atoms' own motion, or the functional may be wrong. In that phonon, Te has 96% of the atoms' mean square displacement. Of the mean square motion between Te and its nearest neighbours (Sn), 33% is along the bonds and the rest across them. For the linear response, the crystal was first relaxed again in r²SCAN, where its volume is 2.1% larger.", "The remaining notes are on the crystal's structure and ground state.", "The crystal lies 286 meV per atom above another structure of this formula, a measured one (COD 4031692) in space group Fm-3m."]}, "run_times": {"this_property": ["r²SCAN single point (2 atoms, 256 k-points): 2 s on 4 vCPUs (Intel Xeon).", "r²SCAN relaxation, 2 runs (2 atoms): 6 s (1,458 k-points, 4 steps) and 18 s (3,456 k-points, 3 steps) on 4 vCPUs (Intel Xeon).", "r²SCAN DFPT electron–phonon coupling with its ground state, Boltzmann resistivity and Eliashberg equations, stopped early after an imaginary phonon (2 atoms, 1,458 k-points, 54-point q-mesh): 1.7 min on 16 vCPUs (Intel Xeon).", "Together these used 29 vCPU-minutes."]}}